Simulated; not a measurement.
{"formula": "KBa3IrO6", "space_group": "R-3c", "property": "band gap", "method": {"name": "HSE06, without phonons or spin–orbit coupling", "program": "dft", "known_error": "In our one test on a magnet of a 4d or 5d metal HSE06's gap was about 2 eV wider than the measured one, and in 44 magnetic insulators of 3d metals it missed by 0.7 eV on average."}, "notes": ["Whether the gap is direct is judged in the zone of the magnetic cell, which is twice as large as the crystal's primitive cell and folds its bands.", "Spin–orbit coupling, which is left out, may change this gap.", "An atomic sphere holds only a third to three quarters of a 4d or 5d ion's spin.", "The remaining notes are on the crystal's structure and ground state.", "The magnetic orders were compared without spin–orbit coupling, which is strong on Ir, and can change which is lowest.", "r²SCAN can choose the wrong magnetic order, or give one to a crystal that really has none."], "caution": "Some of these results are doubtful; see the notes after them.", "values": {"band_gap_eV": 1.58, "gap_type": "indirect, but nearly direct", "least_direct_gap_eV": 1.6, "band_gap_with_spin_orbit_eV": null, "sizes_of_the_largest_moments_within_atomic_spheres_μB": {"Ir": 0.89, "O": 0.19}}, "structure": {"cell": {"a": 10.089, "c": 12.678}, "sites": [["K", "6a", 0, 0, 0.25], ["Ba", "18e", 0.3595, 0, 0.25], ["Ir", "6b", 0, 0, 0], ["O", "36f", 0.0185, 0.1721, 0.4095]], "relaxed_in": "r²SCAN", "starting_structure": "a guess, made by putting other elements into another crystal's structure, and relaxing or resizing it with learned potentials"}, "ground_state": {"method": "r²SCAN", "program": "dft", "energy_above_hull_meV_per_atom": 0, "band_gap_eV": 0.38, "band_gap_with_spin_orbit_eV": 0.28, "magnetic_order": "antiferromagnetic"}, "notes_on_the_results": {"notes": ["HSE06 can hold up moments and open a false gap in a compound of a 4d or 5d metal that is really a metal, as many ruthenates and molybdates are.", "HSE06 with spin–orbit coupling isn't set up here for magnets. The change that the coupling makes in r²SCAN would leave a gap of 1.47 eV, but what it does to this partly filled shell there needn't hold in HSE06.", "The remaining notes are on the crystal's structure and ground state.", "In its magnetic order, a distortion strains the crystal by up to 0.3% and shifts atoms by up to 0.06 Å, which is averaged out in the structure that is given.", "The ground state's band edges weren't searched for again with spin–orbit coupling, so its gap with that may be too wide.", "By the formula's charges, its Ir has four 5d electrons, and in an octahedron spin–orbit coupling usually leaves such an ion with no moment (J = 0). So the real crystal may well have no moments on Ir, and no order of them. In our tests K₂OsBr₆ and Ba₂YIrO₆ kept their moments even with the coupling, though both are really non-magnetic (Warzanowski et al., doi:10.1103/PhysRevB.108.125120, 2023; and Hammerath et al., arXiv:1707.06027, 2017)."]}, "run_times": {"this_property": ["HSE06 single point with band energies (44 atoms, 12 k-points, bands at 8 k-points, spin-polarised): 2.5 min on 32 vCPUs (Intel Xeon)."]}}